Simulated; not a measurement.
{"formula": "Y2Ag2Ga3", "space_group": "Cmcm", "property": "optical response and colour of a metal", "method": {"name": "r²SCAN", "program": "dft", "known_error": "In our tests on 21 metals, its reflectance near 633 nm missed the measured one by 4 percentage points in the median, but by 19 to 28 in copper, TiN and AuAl₂, and in an earlier test by 38 in VN."}, "notes": ["The spectrum is that of independent particles, without local fields or spin–orbit coupling. The free electrons' damping isn't calculated, but taken as 0.1 eV. The transitions between bands are smeared by 0.1 eV, and their lifetimes, which would smooth peaks and dips, are left out.", "A reflectance is a flat surface's at normal incidence, and the colour is that of its mirror reflection in daylight. They and ε are means over polarisations. The film is free-standing and has that mean ε, and the sunlight is AM1.5G. The sphere is far smaller than the wavelength, and a value for a range is a mean over photon energy.", "r²SCAN puts the filled d bands of Ag too high, so any transitions from them begin too low, in a true metal by some tenths of an eV.", "The lowest plasmon is taken as the first energy at which ε₁ rises through zero with an ε₂ under 2, or under 5 if that zero is sharp. The strongest peak of energy loss can lie far higher. Over 8 eV ε₁ often grazes zero, so the plasmon can be many eV wide, and another zero could have counted. Its energy hasn't been tested against measurement."], "values": {"unscreened_plasma_energy_of_free_electrons_eV": 3.43, "least_unscreened_plasma_energy_over_polarisations_eV": 2.82, "polarisation_of_plasmon_and_onset": "along a", "lowest_plasmon_eV": 13.12, "interband_onset_eV": null, "reflectance_percent": {"450 nm": 46, "550 nm": 48, "633 nm": 49, "650 nm": 50}, "permittivity_at_633_nm": {"ε1": 0.44, "ε2": 16}, "interband_ε2": {"0.5 eV": 63, "0.75 eV": 38, "1 eV": 29, "1.25 eV": 17, "1.5 eV": 17, "2 eV": 15, "3 eV": 11, "5 eV": 9.1}, "colour_CIELAB": {"L*": 75, "a*": -1, "b*": 3, "C*": 3}, "sunlight_absorbed_by_an_opaque_piece_percent": 45, "daylight_through_a_10_nm_film_percent": 29, "width_of_hyperbolic_range_eV": 0.0, "absorption_of_a_small_sphere_in_water_um2_per_um3": {"400 to 700 nm": 19, "700 to 1350 nm": 7.1}, "mean_interband_ε2_from_800_to_2500_nm": 30}, "structure": {"cell": {"a": 4.233, "b": 18.68, "c": 7.256}, "sites": [["Y", "4c", 0, 0.0547, 0.25], ["Y", "4c", 0, 0.8454, 0.25], ["Ag", "8f", 0, 0.3131, 0.5551], ["Ga", "4c", 0, 0.2261, 0.25], ["Ga", "8f", 0, 0.4429, 0.0779]], "relaxed_in": "r²SCAN", "starting_structure": "a calculated one from the Alexandria database"}, "ground_state": {"method": "r²SCAN", "program": "dft", "energy_above_hull_meV_per_atom": 43, "magnetic_order": "none"}, "notes_on_the_results": {"notes": ["The free electrons' plasma energy is 3.43 eV (4.4 along a, 2.9 along b and 2.8 along c). The plasmon is given for light polarised along a, where the crystal conducts best. That polarisation's ε₁ first rises through zero at 2.19 eV, but with an ε₂ of 12 that is too damped to count as a plasmon. The lowest zero that is sharp, or has little loss, is the plasmon at 13.12 eV.", "For light polarised along a, the ε₂ of the transitions between bands is already over 1 at 0.3 eV, the lowest energy that is looked at, so no onset is given. A clear window, in which it stays under 1 just above the plasmon, is looked for only where the plasmon lies under 5 eV.", "At 633 nm, by axis, ε is −2.3 + 13i along a, 1.3 + 20i along b and 2.3 + 14i along c. Depending on the polarisation, it reflects 50% along a, 53% along b and 45% along c, a contrast of 8 points.", "The absorption of a small sphere of it in water has no strong, clear peak between 0.5 and 5 eV, but rises to 57 μm² per μm³ by 5 eV. The sphere's plasmon needs ε₁ near −3.5 and a small ε₂.", "From 2.20 eV to 3.17 eV, ε₁ is negative for one polarisation and positive for another, and that is the widest of several such stretches. But to count as hyperbolic it has to be larger in size than ε₂ in both, and no such range is 0.05 eV wide. Within that stretch it comes nearest at 2.37 eV, where ε is −0.32 + 12i along a, −3.1 + 19i along b and 2.3 + 15i along c."]}, "run_times": {"this_property": ["r²SCAN single point with independent-particle optics (14 atoms, 200 k-points, 100-point k-mesh for the optics, 204 bands, k·p interpolation between the k-points): 3.0 min on 4 vCPUs (AMD EPYC)."]}}